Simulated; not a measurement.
{"formula": "In2F3", "space_group": "C2/m", "property": "refractive index and optical absorption", "method": {"name": "r²SCAN by independent particles, moved to HSE06's gap, without excitons, local fields, phonons or spin–orbit coupling", "program": "dft", "known_error": "In our tests on 54 crystals with direct gaps over 1.2 eV, it missed the refractive index measured below the gap by 3% on average, while Abbe numbers were about a quarter too high, and absorption near the edge was often only half the measured."}, "notes": ["The onsets share the error of HSE06's gap. In our tests on 31 oxides and halides of Zn, Cd, Ga, In, Ge, Sn or Sb, HSE06's gap was nearly always narrower than the measured one, by 0.55 eV on average.", "Coordinates of k are in the reciprocal axes of the conventional cell.", "The remaining notes are on the crystal's structure and ground state.", "The gap of a halide in r²SCAN is typically 25 to 35% too narrow, by our tests."], "structure": {"cell": {"a": 15.227, "b": 4.276, "c": 5.999, "beta": 112.8}, "sites": [["In", "4i", 0.0349, 0, 0.2507], ["In", "4i", 0.2676, 0, 0.7979], ["F", "4i", 0.0874, 0, 0.6434], ["F", "4i", 0.1932, 0, 0.377], ["F", "4i", 0.438, 0, 0.6792]], "relaxed_in": "r²SCAN", "starting_structure": "a calculated one from the Alexandria database"}, "values": {"refractive_index_at_long_wavelengths": 2.07, "electronic_permittivity": 4.27, "refractive_index_at_589_nm": 2.25, "refractive_index_at_589_nm_by_polarisation": {"at 44° from a": 2.1, "along b": 2.32, "at 21° from c": 2.33}, "birefringence_at_long_wavelengths": 0.165, "birefringence_at_589_nm": 0.233, "abbe_number": null, "onset_of_direct_absorption_at_1_per_μm_eV": 2.67, "onset_above_band_gap_eV": 0.96, "onset_of_direct_absorption_at_10_per_μm_eV": 2.95, "direct_absorption_at_589_nm_per_μm": 0, "efficiency_of_an_ideal_solar_cell_0.5_μm_thick_by_direct_absorption_percent": 5.4}, "ground_state": {"method": "r²SCAN", "program": "dft", "energy_above_hull_meV_per_atom": 1, "magnetic_order": "none"}, "notes_on_the_results": {"notes": ["Every transition is moved up by 0.45 eV, which makes the least direct gap 2.67 eV, as in HSE06. The band gap in HSE06 is 1.72 eV, and without phonons nothing is absorbed between the two.", "The transition across r²SCAN's least direct gap, at a point near k = (0.92, 0, −0.08), is allowed: its Kane energy 2|p|²/m is 1.37 eV, as a mean over polarisations.", "Some polarisation reaches 1 per μm at 2.67 eV, and at 2.95 eV all of them do, a spread of 0.28 eV. The first polarisation lies at 32° from c and the last along b, 90° apart.", "Up to 10 eV, the mean ε₂, smoothed, has peaks of 6.4 at 4.8 eV and 2.0 at 8.3 eV.", "The mean index rises by 0.2378 from 656 to 486 nm, for an Abbe number of 5.3, which doesn't count, since the crystal absorbs at or near those wavelengths.", "Sunlight (AM1.5G) offers 22.0 mA/cm² above the band gap of 1.72 eV, of which a film 500 nm thick on a mirror, with no reflection at its front, absorbs 4.2 by direct transitions. With only the radiative loss of a perfect absorber with that gap, a film's efficiency would be 5.4%. With so indirect a gap a real film also absorbs with a phonon's help, as silicon does, and could be far more efficient."]}, "run_times": {"this_property": ["HSE06 single point with band energies (10 atoms, 100 k-points, bands at 3 k-points): 22 s on 16 vCPUs (AMD EPYC).", "r²SCAN single point with independent-particle optics, 2 runs (10 atoms, 96 k-points): 11 s (1 k-point for the optics, 16 empty bands) and 3.9 min (37 empty bands) on 4 vCPUs (AMD EPYC).", "Together these used 22 vCPU-minutes."]}}